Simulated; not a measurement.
{"formula": "Nd2Zr2O7", "space_group": "Fd-3m", "property": "pair of antisites", "of": {"defect": "Nd and Zr on each other's sites", "charge": 0}, "method": {"name": "r²SCAN supercell, relaxed in a fixed cell", "program": "our DFT code", "known_error": "It wasn't checked against measurement; in our tests larger cells changed it by up to 0.52 eV, and may change it by more where the two atoms aren't neighbours or leave their sites."}, "notes": ["Only the neutral defect was calculated, though in a crystal with a gap a charged one may cost less.", "The remaining notes are on the crystal's structure and ground state.", "Nd is calculated as trivalent, with its 4f electrons held in the core, so their moment and levels are left out. Its PAW file is pslibrary's, regenerated with an added f projector that was set by agreement with VASP.", "The gap in r²SCAN is usually too narrow, but the 4f levels that are left out, above all Pr's and Tb's, can really lie inside a wide gap, and make the real one narrower still."], "caution": "The crystal's structure or ground state is in some doubt; see the notes after the results.", "structure": {"origin_choice": 2, "cell": {"a": 10.709}, "sites": [["Nd", "16c", 0, 0, 0], ["Zr", "16d", 0.5, 0.5, 0.5], ["O", "8a", 0.125, 0.125, 0.125], ["O", "48f", 0.4157, 0.125, 0.125]], "relaxed_in": "r²SCAN", "starting_structure": "a measured one from the Crystallography Open Database"}, "values": {"energy_to_exchange_two_nearby_atoms_eV": null}, "ground_state": {"method": "r²SCAN", "program": "our DFT code", "energy_above_hull_meV_per_atom": 0, "magnetic_order_without_4f_moments": "none"}, "notes_on_the_results": {"notes": ["Its energy isn't settled. With both atoms back on their own sites, the supercell doesn't return to the crystal's state, but stays 0.30 eV above it. In a supercell of 88 atoms that repeats every 10.7 Å, the calculation gave 1.90 eV for the exchange of Nd–Zr (3.79 Å). Relaxed again without the swap, the supercell stays 0.30 eV above the undistorted crystal, so the swap is set against the undistorted one, with only 0.05 eV taken off for that. A lone swap's energy in this crystal may be very different, so nothing here counts as a value. A learned potential (PET-OMat) gave DFT its first guess.", "The remaining notes are on the crystal's structure and ground state.", "Learned potentials relaxed some other structures of this formula and put them higher, and DFT didn't calculate them, so one may still be lower."]}, "run_times": {"this_property": ["The learned potential PET-OMat, relaxations of a supercell with an antisite pair (88 atoms, 1 defect position): 92 s on 16 vCPUs (AMD EPYC).", "Our DFT code, r²SCAN relaxation in a fixed cell, 3 runs (88 atoms, 4 k-points): from 26 s (5 steps) to 50 s (10 steps) on 16 vCPUs (AMD EPYC), summing to 1.8 min.", "Our DFT code, r²SCAN single point, 6 runs (88 atoms): from 22 s (4 k-points, spin-polarised) to 79 s (3×3×3 k-mesh) on 16 vCPUs (AMD EPYC), summing to 4.3 min.", "Our DFT code, r²SCAN single point, 2 runs (22 atoms): 4 s (16 k-points) and 8 s (108 k-points) on 4 vCPUs.", "Together these used 2.0 vCPU-hours.", "Its runs, timed or not, include those on the perfect crystal."]}}